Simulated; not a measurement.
{"formula": "La3Co2Sn7", "space_group": "Cmmm", "property": "surface energy and work function", "of": {"face": "(0 0 1)", "terminations": ["La2Sn3, with LaCo2Sn4 at 2.32 Å beneath it as cut", "LaCo2Sn4, with La2Sn3 at 2.32 Å beneath it as cut"]}, "method": {"name": "r²SCAN on a slab", "program": "dft", "known_error": "In our r²SCAN tests on four faces of Fe and Ni, work functions were 0.25 to 1.0 eV too low, and Fe's mean surface energy matched measurement; other magnets' are untested."}, "notes": ["The slab was started in the crystal's magnetic order, and no other was tried at the face.", "The surface stress is rough: in our test on one face of a metal, it went from 0.8 to 1.9 N/m with the mesh and the thickness.", "The moments are sizes, for each element's outermost atoms, however deep those lie. Each is within a sphere whose radius is about 0.4 of its atom's shortest bond, so a change in that bond at the face changes the value by that alone.", "The cut breaks 18.8 La–Sn (3.27 to 3.57 Å), 9.4 Sn–Sn (3.27 to 3.42 Å), 6.3 La–Co (3.64 Å) and 3.1 Co–Sn (2.53 Å) bonds per nm², for the two new faces together.", "The slab's two sides differ, so its energy and stress are their means, and any pair of numbers is in the order of the terminations.", "The slab is bare and stoichiometric. A learned potential (PET-OMat) chose its cut and starting positions, from which r²SCAN relaxed it, with its middle held. A reconstruction may have been missed, and no other thickness was tried.", "The values leave out spin–orbit coupling.", "The remaining notes are on the crystal's structure and ground state.", "r²SCAN puts the magnetic metals Cr, Fe and Co too low in energy beside many of their compounds, so one that has been made can seem unstable, most of all where that element is among its competing phases."], "caution": "The crystal's structure or ground state is in some doubt; see the notes after the results.", "values": {"mean_surface_energy_J_per_m2": 0.98, "work_function_eV": [3.53, 4.2], "mean_tensile_surface_stress_averaged_over_directions_N_per_m": 0.9, "outer_atoms_move_out_from_slab_middle_A": [{"La": -0.24, "Sn": 0.11}, {"La": -0.09, "Co": -0.18, "Sn": 0.12}], "moment_within_spheres_of_topmost_atoms_μB": [{"Co": 1.11}, {"Co": 1.66}], "their_moment_within_spheres_in_the_crystal_μB": [{"Co": 0.71}, {"Co": 0.71}]}, "structure": {"cell": {"a": 4.62, "b": 27.691, "c": 4.639}, "sites": [["La", "2a", 0, 0, 0], ["La", "4j", 0, 0.3152, 0.5], ["Co", "4i", 0, 0.1271, 0], ["Sn", "2c", 0.5, 0, 0.5], ["Sn", "4i", 0, 0.2174, 0], ["Sn", "4i", 0, 0.4094, 0], ["Sn", "4j", 0, 0.0907, 0.5]], "relaxed_in": "r²SCAN", "starting_structure": "a measured one from the Crystallography Open Database", "slab": {"atoms": 36, "thickness_A": 13.9, "surface_cell": {"a": 4.62, "b": 14.04, "gamma": 99.5}}}, "ground_state": {"method": "r²SCAN", "program": "dft", "energy_above_hull_meV_per_atom": 4, "magnetic_order": "ferromagnetic"}, "notes_on_the_results": {"notes": ["The remaining notes are on the crystal's structure and ground state.", "DFT often gives a metal weak moments that the real one lacks, so this one's may not be real."]}, "run_times": {"this_property": ["The learned potential PET-OMat, first guess at the structure, which DFT may not use (12 atoms): 8 s on 4 vCPUs (Intel Xeon).", "The learned potential PET-OMat, screening and relaxations of candidate slabs, 3 runs (at most 96 atoms): from 33 s (1 face) to 3.6 min (15 faces) on 16 vCPUs, summing to 4.7 min.", "r²SCAN relaxation in a fixed cell, 3 runs (spin-polarised, cell with vacuum): from 51 s (12 atoms, 64 k-points, 5 steps) to 11 min (48 atoms, 18 k-points, 11 steps) on 16 vCPUs (AMD EPYC), summing to 18 min.", "r²SCAN single point, 6 runs (spin-polarised): from 54 s (12 atoms, 144 k-points, cell with vacuum) to 7.5 min (12 atoms, 828 k-points) on 16 vCPUs, summing to 23 min.", "Together these used 12 vCPU-hours.", "These runs were for 3 cuts of its faces together."]}}